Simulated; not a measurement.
{"formula": "Cs3Na2YF9", "space_group": "P-3m1", "property": "magnetic ground state among collinear orders", "method": {"name": "r²SCAN", "program": "dft", "known_error": "On oxides and halides that come out as metals without a U in our tests, it told rightly whether a magnet has a net moment or is an antiferromagnet in 25 of 44, and gave moments to 32 of 38 that have no magnetic order. Its competing phases and elements may have used any of our builds. Put on one zero, their energies agreed within 0.13 meV per atom in nine of ten, but about one magnetic run in fifty ended in another state."}, "notes": ["The moments are spins alone, and a site's is that within a sphere whose radius is about 0.4 of its atom's shortest bond.", "A label such as F1 counts that element's sites, in the structure's order.", "r²SCAN can give a metal moments that are too large, or that the real one lacks, and can choose the wrong order."], "caution": "Some of these results are doubtful; see the notes after them.", "values": {"magnetic_order": "ferromagnetic", "kind_of_order_is_decided_in_this_method": false, "net_moment_μB_per_formula_unit": 1.0, "magnetisation_T": 0.042, "site_moments_μB": {"F1": 0.33}, "spin_polarisation_at_fermi_level_percent": -100, "whole_band_gap_of_the_insulating_spin_eV": 8.17, "list_of_orders": [{"order": "parallel spins", "energy_meV_per_magnetic_atom": 0}, {"order": "spins opposed in none of the F1–F1 pairs at 3.16 Å, none at 5.47 Å and all at 7.98 Å", "energy_meV_per_magnetic_atom": 0.0}, {"order": "spins opposed in 1/3 of the F1–F1 pairs at 3.16 Å, 2/3 at 5.47 Å and all at 7.98 Å", "energy_meV_per_magnetic_atom": 8.0}, {"order": "spins opposed in 2/3 of the F1–F1 pairs at 3.16 Å, 2/3 at 5.47 Å and none at 7.98 Å", "energy_meV_per_magnetic_atom": 8.8}]}, "structure": {"cell": {"a": 6.313, "c": 7.979}, "sites": [["Cs", "1a", 0, 0, 0], ["Cs", "2d", "1/3", "2/3", 0.3197], ["Na", "2d", "1/3", "2/3", 0.8164], ["Y", "1b", 0, 0, 0.5], ["F", "3e", 0.5, 0, 0], ["F", "6i", 0.1615, 0.8385, 0.6581]], "relaxed_in": "r²SCAN", "starting_structure": "a calculated one from the Alexandria database"}, "ground_state": {"method": "r²SCAN", "program": "dft", "energy_above_hull_meV_per_atom": 38}, "notes_on_the_results": {"notes": ["By their coarse meshes of k-points, the list's energies can be several meV off.", "The polarisation is averaged over about 0.1 eV, and is negative since it favours the minority spin.", "The magnetic order is undecided, since the lowest states are too close to rank with confidence. One of them has opposed spins and no net moment, and the values are for another.", "This is the lowest state found from six collinear starts. The list's distances and energies, per magnetic atom, are from rougher runs with fewer k-points, on the structure relaxed from parallel spins. With the full k-points, and relaxed only where that promised a gain, the best other state lies within 0.1 meV per magnetic atom of it. The list leaves out further states, from +31 up. The atoms that count as magnetic here are 1/3 of the F.", "The ground state's Fermi level lies about 0.1 eV below a gap of about 7.8 eV, with 1 hole between them for every 15 atoms. It is a half-metal, with its gap in the majority spin. The crystal's carriers and moments are those of holes in its anions' p bands. A functional without exact exchange spreads such holes too far, and so can a hybrid on the same symmetric structure. A real crystal would probably trap them, on single anions or in bonds between two, and not be a magnetic metal."]}}